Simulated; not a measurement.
{"series": "Guests in place of Al at the Σ3 (112)[1-10] symmetric tilt boundary of NiAl (CsCl type)", "what_changes": "the guest", "about": "These values are gathered from the members' own records, and the series may have further members that aren't given here. A pair of members is compared in the methods that have both. The methods disagree on it if two put it in opposite orders, each by more than any stated margin, and it's otherwise too close to tell if one is within that margin. Signs are counted likewise. A percentage is null where the mean size is within the margin. Agreement between methods doesn't show that they're right.", "quantities": [{"quantity": "segregation energy, in eV: the guest's lowest form at the boundary less its lowest in the bulk, so negative where it's bound", "methods_and_checks": [{"for": ["Mg in place of Al", "Si in place of Al", "P in place of Al", "S in place of Al", "Cl in place of Al", "Ti in place of Al", "Ni in place of Al", "Cu in place of Al", "Zn in place of Al", "Zr in place of Al", "Mo in place of Al", "Ru in place of Al", "Ag in place of Al", "Sn in place of Al", "Ta in place of Al", "W in place of Al"], "about": "r²SCAN relaxations, from a learned potential's search, with the other methods as single points on those structures, scaled to their own lattices. They're at 0 K, with one guest in a small periodic cell. A guest is kept to its named sort of site, in the bulk too, though it may prefer another. In our tests on 6 cases in conducting compounds, twice the area moved the lowest segregation energy by 0.03 eV on average (3% of the mean size, and at most 0.05 eV), and the change in the work of separation by 0.02 eV on average (2% of the mean size, and at most 0.03 eV). Harder searches on other potentials found a form over 0.05 eV lower, in the bulk or at the boundary, in 1 of 20 random cases, and on the faces in 1 of 20. The wider cells were of NiAl, RuAl and TiN, the searches were in those, ZrN and TaN, and neither had a silicide or an antisite. Too few measurements could be compared to pass or fail our segregation energies in conducting compounds. Against the only one, a loosely measured free energy in NiAl, r²SCAN bound the guest too strongly, by 438% of the measured size."}, {"for": ["Mn in place of Al", "Co in place of Al"], "about": "r²SCAN relaxations, from a learned potential's search, with the other methods as single points on those structures, scaled to their own lattices. They're at 0 K, with one guest in a small periodic cell. A guest is kept to its named sort of site, in the bulk too, though it may prefer another. In our tests on 6 cases in conducting compounds, twice the area moved the lowest segregation energy by 0.03 eV on average (3% of the mean size, and at most 0.05 eV), and the change in the work of separation by 0.02 eV on average (2% of the mean size, and at most 0.03 eV). Harder searches on other potentials found a form over 0.05 eV lower, in the bulk or at the boundary, in 1 of 20 random cases, and on the faces in 1 of 20. The wider cells were of NiAl, RuAl and TiN, the searches were in those, ZrN and TaN, and neither had a silicide or an antisite. Too few measurements could be compared to pass or fail our segregation energies in conducting compounds. Against the only one, a loosely measured free energy in NiAl, r²SCAN bound the guest too strongly, by 438% of the measured size."}], "members": [{"member": "Mg in place of Al", "PBEsol": -0.1, "RPBE": -0.08}, {"member": "Si in place of Al", "r²SCAN": -0.09, "PBEsol": -0.09}, {"member": "P in place of Al", "r²SCAN": -0.39, "PBEsol": -0.36, "RPBE": -0.38}, {"member": "S in place of Al", "r²SCAN": -0.82, "PBEsol": -0.75, "RPBE": -0.69}, {"member": "Cl in place of Al", "r²SCAN": -0.75, "PBEsol": -0.69, "RPBE": -0.65}, {"member": "Ti in place of Al", "r²SCAN": -0.06, "PBEsol": -0.05, "RPBE": -0.05}, {"member": "Mn in place of Al", "r²SCAN": -0.15, "PBEsol": -0.15, "RPBE": -0.14}, {"member": "Co in place of Al", "note": "In r²SCAN, at the boundary, the final single point has forces of up to 0.35 eV/Å, so the form may lie somewhat lower.", "r²SCAN": -0.29, "PBEsol": -0.38, "RPBE": -0.37}, {"member": "Ni in place of Al", "r²SCAN": -0.44, "PBEsol": -0.43, "RPBE": -0.4}, {"member": "Cu in place of Al", "r²SCAN": -0.35}, {"member": "Zn in place of Al", "r²SCAN": -0.19, "PBEsol": -0.19, "RPBE": -0.17}, {"member": "Zr in place of Al", "r²SCAN": -0.18, "PBEsol": -0.14, "RPBE": -0.14}, {"member": "Mo in place of Al", "r²SCAN": -0.27, "PBEsol": -0.23, "RPBE": -0.22}, {"member": "Ru in place of Al", "note": "A form at the boundary that relaxed about 0.4 eV lower isn't counted, since in it the guest or a host's atom moved to the other element's site.", "r²SCAN": -0.54, "PBEsol": -0.49, "RPBE": -0.48}, {"member": "Ag in place of Al", "r²SCAN": -0.4, "PBEsol": -0.38, "RPBE": -0.35}, {"member": "Sn in place of Al", "r²SCAN": -0.32}, {"member": "Ta in place of Al", "r²SCAN": -0.07, "PBEsol": -0.06, "RPBE": -0.06}, {"member": "W in place of Al", "r²SCAN": -0.15, "PBEsol": -0.13}]}, {"quantity": "change in the ideal work of separation, in eV for each guest, when the boundary is parted into two free faces, with the guest in its lowest form on or just under either face", "methods_and_checks": [{"for": ["Mg in place of Al", "Si in place of Al", "P in place of Al", "S in place of Al", "Cl in place of Al", "Ti in place of Al", "Ni in place of Al", "Cu in place of Al", "Zn in place of Al", "Zr in place of Al", "Mo in place of Al", "Ru in place of Al", "Ag in place of Al", "Sn in place of Al", "Ta in place of Al", "W in place of Al"], "about": "r²SCAN relaxations, from a learned potential's search, with the other methods as single points on those structures, scaled to their own lattices. They're at 0 K, with one guest in a small periodic cell. A guest is kept to its named sort of site, in the bulk too, though it may prefer another. In our tests on 6 cases in conducting compounds, twice the area moved the lowest segregation energy by 0.03 eV on average (3% of the mean size, and at most 0.05 eV), and the change in the work of separation by 0.02 eV on average (2% of the mean size, and at most 0.03 eV). Harder searches on other potentials found a form over 0.05 eV lower, in the bulk or at the boundary, in 1 of 20 random cases, and on the faces in 1 of 20. The wider cells were of NiAl, RuAl and TiN, the searches were in those, ZrN and TaN, and neither had a silicide or an antisite. Too few measurements could be compared to pass or fail our changes to cohesion in conducting compounds. r²SCAN had the right sign for 0 of 2 guests that mechanical tests find to strengthen NiAl's boundaries, or for 2 of 2 with the guest left where the cut finds it. No other compound was checked."}, {"for": ["Mn in place of Al", "Co in place of Al"], "about": "r²SCAN relaxations, from a learned potential's search, with the other methods as single points on those structures, scaled to their own lattices. They're at 0 K, with one guest in a small periodic cell. A guest is kept to its named sort of site, in the bulk too, though it may prefer another. In our tests on 6 cases in conducting compounds, twice the area moved the lowest segregation energy by 0.03 eV on average (3% of the mean size, and at most 0.05 eV), and the change in the work of separation by 0.02 eV on average (2% of the mean size, and at most 0.03 eV). Harder searches on other potentials found a form over 0.05 eV lower, in the bulk or at the boundary, in 1 of 20 random cases, and on the faces in 1 of 20. The wider cells were of NiAl, RuAl and TiN, the searches were in those, ZrN and TaN, and neither had a silicide or an antisite. Too few measurements could be compared to pass or fail our changes to cohesion in conducting compounds. r²SCAN had the right sign for 0 of 2 guests that mechanical tests find to strengthen NiAl's boundaries, or for 2 of 2 with the guest left where the cut finds it. No other compound was checked."}], "members": [{"member": "Mg in place of Al", "r²SCAN": -0.7, "PBEsol": -0.71, "RPBE": -0.61}, {"member": "Si in place of Al", "r²SCAN": -0.36, "PBEsol": -0.25, "RPBE": -0.35}, {"member": "P in place of Al", "r²SCAN": -1.35, "PBEsol": -1.11, "RPBE": -1.24}, {"member": "S in place of Al", "r²SCAN": -2.65, "PBEsol": -2.19, "RPBE": -2.46}, {"member": "Cl in place of Al", "r²SCAN": -4.69, "PBEsol": -4.05, "RPBE": -4.46}, {"member": "Ti in place of Al", "r²SCAN": -0.09, "PBEsol": -0.05, "RPBE": -0.04}, {"member": "Mn in place of Al", "r²SCAN": 0.02}, {"member": "Co in place of Al", "note": "In r²SCAN, at the boundary, the final single point has forces of up to 0.35 eV/Å, so the form may lie somewhat lower. ", "r²SCAN": 0.25, "RPBE": 0.29}, {"member": "Ni in place of Al", "r²SCAN": 0.38, "PBEsol": 0.38, "RPBE": 0.34}, {"member": "Cu in place of Al", "r²SCAN": 0.2, "PBEsol": 0.25, "RPBE": 0.07}, {"member": "Zn in place of Al", "r²SCAN": -0.16, "PBEsol": -0.12, "RPBE": -0.26}, {"member": "Zr in place of Al", "r²SCAN": -0.67, "PBEsol": -0.57, "RPBE": -0.51}, {"member": "Mo in place of Al", "r²SCAN": -0.28, "PBEsol": -0.22, "RPBE": -0.18}, {"member": "Ru in place of Al", "note": "A form at the boundary that relaxed about 0.4 eV lower isn't counted, since in it the guest or a host's atom moved to the other element's site. ", "r²SCAN": 0.08, "PBEsol": 0.1, "RPBE": 0.1}, {"member": "Ag in place of Al", "r²SCAN": -0.51, "RPBE": -0.59}, {"member": "Sn in place of Al", "r²SCAN": -1.71, "PBEsol": -1.57, "RPBE": -1.65}, {"member": "Ta in place of Al", "r²SCAN": -0.32, "PBEsol": -0.26, "RPBE": -0.21}, {"member": "W in place of Al", "PBEsol": -0.26, "RPBE": -0.22}]}]}